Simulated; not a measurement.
{"formula": "K3LiPa2S6", "space_group": "C2/m", "property": "Bader charges", "method": {"name": "r²SCAN+rVV10, with Bader's analysis of the density", "program": "our DFT code", "known_error": "In our tests on over 100 crystals, our DFT code's and VASP's mean charges of an element differed by 0.01 e in the median, and by about 0.3 e at most, in perchlorates, where our DFT code's match a calculation with all the electrons."}, "notes": ["A Bader charge is not an oxidation state: in a salt it's usually smaller, and in an alloy it also counts how the atoms share the space.", "Our own script averages the atoms' charges, and gives any maximum of the density on a bond between two like atoms of a non-metal or metalloid to those atoms.", "The values leave out spin–orbit coupling.", "The remaining notes are on the crystal's structure and ground state.", "Few compounds of Pa have been made, so a missing competing phase is likelier than usual.", "A partly filled 5f shell has several states in r²SCAN, and a calculation can end in one that is up to 0.1 eV per atom above the lowest, with another gap and another ranking of the magnetic orders.", "r²SCAN puts the filled 5f levels of protactinium too high and the empty ones too low, so the real gap may be much wider than r²SCAN's.", "With spin–orbit coupling a gap in r²SCAN+rVV10 is usually too narrow, so it needn't be nearer the real one than the gap without.", "r²SCAN+rVV10 can choose the wrong magnetic order, or give one to a crystal that really has none."], "caution": "The crystal's structure or ground state is in some doubt; see the notes after the results.", "structure": {"cell": {"a": 7.065, "b": 12.243, "c": 7.601, "beta": 107.89}, "sites": [["K", "2a", 0, 0, 0], ["K", "4g", 0, 0.3402, 0], ["Li", "2d", 0, 0.5, 0.5], ["Pa", "4h", 0, 0.1672, 0.5], ["S", "4i", 0.2235, 0, 0.7026], ["S", "8j", 0.2417, 0.3269, 0.7064]], "relaxed_in": "r²SCAN+rVV10", "starting_structure": "a calculated one from the Alexandria database"}, "values": {"mean_charges_e": {"K": 0.8, "Li": 0.92, "Pa": 2.24, "S": -1.3}, "mean_basin_volumes_Å3": {"K": 20.9, "Li": 4.4, "Pa": 20.4, "S": 34.2}}, "ground_state": {"method": "r²SCAN+rVV10", "program": "our DFT code", "energy_above_hull_meV_per_atom": 8, "magnetic_order": "antiferromagnetic"}, "notes_on_the_results": {"notes": ["The remaining notes are on the crystal's structure and ground state.", "The ground state's moments on protactinium are the spins alone, without the orbital moments that spin–orbit coupling brings. The real moments on protactinium, and their order, may be quite different, or they may vanish."]}, "run_times": {"this_property": ["Our DFT code, r²SCAN+rVV10 single point with Bader charges (12 atoms, 135 k-points, spin-polarised): 94 s on 16 vCPUs (Intel Xeon)."]}}